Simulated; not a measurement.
{"formula": "SrBr2·H2O", "space_group": "Pnma", "property": "surface energy and band edges", "of": {"face": "(1 0 1)", "termination": "H, with Br at 0.79 Å, O at 0.97 Å and H at 1.24 Å beneath it as cut"}, "method": {"name": "r²SCAN on a slab, with HSE06 for the band edges that are marked so", "program": "dft", "known_error": "In our tests on ten faces, ionisation energies were on average 0.4 eV off in HSE06 and 0.8 in r²SCAN, and up to 1.1 and 1.7 too low (MgO), and seven faces' affinities 0.3 and 0.4 eV off on average, and up to 0.9 and 1.2; the surface energy is untested."}, "notes": ["The band edges are the crystal's own, and leave out the face's states in the gap.", "The cut isn't flat, but goes round some atoms.", "The cut breaks 6.3 Sr–Br (3.32 to 3.46 Å) bonds per nm², besides 15.8 H–Br (2.71 to 2.80 Å) contacts, for the two new faces together.", "The slab is bare and stoichiometric. A learned potential (PET-OMat) chose its cut and starting positions, from which r²SCAN relaxed it, with its middle held. A reconstruction may have been missed.", "The remaining notes are on the crystal's structure and ground state.", "The gap in r²SCAN is typically 20 to 30% too narrow, by our tests."], "caution": "Some of these results are doubtful; see the notes after them.", "structure": {"cell": {"a": 11.464, "b": 4.31, "c": 9.227}, "sites": [["Sr", "4c", 0.19, 0.25, 0.1141], ["O", "4c", 0.1745, 0.25, 0.6127], ["H", "4c", 0.1188, 0.25, 0.6922], ["H", "4c", 0.126, 0.25, 0.5264], ["Br", "4c", 0.3847, 0.25, 0.848], ["Br", "4c", 0.3985, 0.25, 0.3848]], "relaxed_in": "r²SCAN", "starting_structure": "a calculated one from the Materials Project", "slab": {"atoms": 72, "thickness_A": 21.6, "surface_cell": {"a": 4.31, "b": 14.72, "gamma": 90.0}}}, "values": {"surface_energy_J_per_m2": 0.25, "ionisation_energy_eV": 6.12, "electron_affinity_eV": 1.09, "ionisation_energy_hse06_eV": 6.57, "electron_affinity_hse06_eV": 1.05, "gap_at_face_eV": 4.73, "empty_surface_states_below_conduction_bottom_eV": 0.3, "tensile_surface_stress_averaged_over_directions_N_per_m": 0.5, "outer_atoms_move_out_from_slab_middle_A": {"H": 0.06}}, "ground_state": {"method": "r²SCAN", "program": "dft", "energy_above_hull_meV_per_atom": 0, "magnetic_order": "none"}, "notes_on_the_results": {"notes": ["The lowest of the face's empty states lies only 1.39 eV under the vacuum level, and so may reach well outside the face."]}, "run_times": {"this_property": ["The learned potential PET-OMat, first guess at the structure, which DFT may not use (24 atoms): 13 s on 4 vCPUs (AMD EPYC).", "The learned potential PET-OMat, screening and relaxations of candidate slabs, 3 runs (at most 128 atoms): from 3.0 min (1 face) to 15 min (14 faces) on 16 vCPUs (AMD EPYC), summing to 22 min.", "r²SCAN relaxation in a fixed cell, 5 runs (cell with vacuum): from 9 s (24 atoms, 8 k-points, 7 steps) to 38 s (72 atoms, 4 k-points, 8 steps) on 16 vCPUs (AMD EPYC), summing to 2.2 min.", "r²SCAN single point, 6 runs: from 11 s (24 atoms, 45 k-points) to 39 s (24 atoms, 40 k-points) on 4 vCPUs, summing to 2.8 min.", "r²SCAN single point, 4 runs (cell with vacuum): from 10 s (48 atoms, 15 k-points) to 36 s (72 atoms, 10 k-points) on 16 vCPUs, summing to 1.7 min.", "r²SCAN single point with band energies, 2 runs (bands at 21 k-points, cell with vacuum): 28 s (48 atoms, 15 k-points) and 81 s (72 atoms, 10 k-points) on 16 vCPUs.", "r²SCAN single point with band energies, 2 runs (24 atoms, bands at 1 k-point): 16 s (12 k-points) and 17 s (20 k-points) on 4 vCPUs (Intel Xeon).", "HSE06 single point, 3 runs: from 11 s (24 atoms, 12 k-points) to 39 s (48 atoms, 3 k-points, cell with vacuum) on 16 vCPUs, summing to 71 s.", "Together these used 8.1 vCPU-hours.", "These runs were for 3 cuts of its faces together."]}}